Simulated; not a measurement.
{"formula": "Sm2CuO4", "space_group": "I4/mmm", "property": "refractive index and optical absorption", "method": {"name": "r²SCAN by independent particles, moved to HSE06's gap, without excitons, local fields, phonons or spin–orbit coupling", "program": "our DFT code", "known_error": "We have no test on magnets or with 4f electrons held in the core, and in our tests on 54 other crystals with direct gaps over 1.2 eV, it missed the refractive index measured below the gap by 3% on average."}, "notes": ["The onsets share the error of HSE06's gap. In our tests on nine magnetic oxides of copper, HSE06's gap was always wider than the measured one, by 1.4 eV on average.", "The remaining notes are on the crystal's structure and ground state.", "Sm is calculated as trivalent, with its 4f electrons held in the core, so their moment and levels are left out. Its PAW file is pslibrary's, regenerated with an added f projector that was set by agreement with VASP.", "r²SCAN can choose the wrong magnetic order, or give one to a crystal that really has none."], "caution": "Some of these results are doubtful; see the notes after them.", "structure": {"cell": {"a": 3.906, "c": 12.004}, "sites": [["Sm", "4e", 0, 0, 0.3504], ["Cu", "2a", 0, 0, 0], ["O", "4c", 0, 0.5, 0], ["O", "4d", 0, 0.5, 0.25]], "relaxed_in": "r²SCAN", "starting_structure": "a calculated one from the Materials Project"}, "values": {"refractive_index_at_long_wavelengths": 2.24, "electronic_permittivity": 5.01, "refractive_index_at_589_nm": 2.4, "refractive_index_at_589_nm_by_polarisation": {"across c": 2.59, "along c": 1.97}, "birefringence_at_long_wavelengths": 0.436, "birefringence_at_589_nm": 0.625, "abbe_number": null, "onset_of_direct_absorption_at_1_per_μm_eV": 3.23, "onset_above_band_gap_eV": 0.79, "onset_of_direct_absorption_at_10_per_μm_eV": 3.26, "direct_absorption_at_589_nm_per_μm": 0, "efficiency_of_an_ideal_solar_cell_0.5_μm_thick_by_direct_absorption_percent": 2.1}, "measured": ["The measured electronic permittivity is 6.5, in the basal plane, at 300 K, by infrared reflectance, on a single crystal (Herr et al., Physical Review B, 1991)."], "ground_state": {"method": "r²SCAN", "program": "our DFT code", "energy_above_hull_meV_per_atom": 0, "magnetic_order_without_4f_moments": "antiferromagnetic"}, "notes_on_the_results": {"notes": ["Every transition is moved up by 2.03 eV, which makes the least direct gap 2.96 eV, as in HSE06. The band gap in HSE06 is 2.44 eV, and without phonons nothing is absorbed between the two.", "The transition across r²SCAN's least direct gap is forbidden or nearly so: its Kane energy 2|p|²/m is under 0.01 eV. No transition at that point up to 3.0 eV higher has a mean Kane energy of 1 eV.", "Some polarisation reaches 1 per μm at 3.23 eV, and at 3.84 eV all of them do, a spread of 0.62 eV. By axis, it is first reached at 3.23 eV across c and 3.84 eV along c.", "Up to 10 eV, the mean ε₂, smoothed, has peaks of 12 at 3.4 eV and 5.3 at 8.7 eV.", "The mean index rises by 0.1854 from 656 to 486 nm, for an Abbe number of 7.6, which doesn't count, since with phonons the crystal would absorb some of that light across its indirect gap.", "Sunlight (AM1.5G) offers 7.0 mA/cm² above the band gap of 2.44 eV, of which a film 500 nm thick on a mirror, with no reflection at its front, absorbs 1.1 by direct transitions. With only the radiative loss of a perfect absorber with that gap, a film's efficiency would be 2.1%. With so indirect a gap a real film also absorbs with a phonon's help, as silicon does, and could be far more efficient. That is as uncertain as the absorption near the edge.", "The shift exceeds the gap that it corrects, so the strength of the absorption near the edge is uncertain. Where that absorption is strong, the index is uncertain too, even at long wavelengths. In a magnet one shift for all transitions is crude, and those within an ion's own shell, which colour many such crystals, are missing. The 4f electrons of Sm are held in the core, so every transition from or to them is missing, and the real crystal can absorb light below these onsets.", "The remaining notes are on the crystal's structure and ground state.", "Without a U, the gap in r²SCAN of a compound with moments on an open d shell can be several times too narrow."]}, "run_times": {"this_property": ["Our DFT code, HSE06 single point with band energies (14 atoms, 36 k-points, bands at 8 k-points, spin-polarised): 3.8 min on 16 vCPUs (AMD EPYC).", "Our DFT code, r²SCAN single point with independent-particle optics, 2 runs (14 atoms, 200 k-points, spin-polarised): 22 s (1 k-point for the optics, 39 empty bands) and 4.3 min (61 empty bands) on 16 vCPUs (AMD EPYC).", "Together these used 2.3 vCPU-hours."]}}